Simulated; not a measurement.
{"property": "capture of carriers at a defect's level", "host": "wurtzite GaN", "formula": "GaN", "space_group": "P6_3mc", "defect": "Al on a site of Ga next to a vacancy of Ga", "symbol": "Al_Ga–v_Ga", "level": "(+1/0)", "series": ["Capture at the levels of Al_Ga–v_Ga in wurtzite GaN", "Capture at the (+1/0) level of Al_Ga in wurtzite GaN, alone and with a neighbouring defect", "Capture at the (+1/0) level of v_Ga in wurtzite GaN, alone and with a neighbouring defect"], "method": "Every value is calculated by DFT, and not measured, in our plane-wave PAW DFT code. Each is under its method's name: the screened hybrid HSE06; DD-r²SCAN, which is r²SCAN with a share of 1/ε∞ = 0.184 of unscreened exact exchange; the middle-range hybrid HISS; or plain r²SCAN, whose gap is too narrow. The cell has 156 sites, on r²SCAN's lattice, with one mean-value k-point and smooth cutoffs centred on 480 eV (HSE06 and HISS) and 510 eV (DD-r²SCAN and r²SCAN). Each charge's start came from a search of many sites, shapes and spins in r²SCAN and HSE06, on an earlier build. HSE06 relaxed those starts. To find two states that a downhill path joins, one charge's structure is then given the other charge and relaxed. Each method relaxed both states at those spins, and followed each along the line through the minima, with closed shells kept unpolarised. Lower electronic states were searched for at both minima's structures, and not at the other points. The points take a looser SCF tolerance than the default, which moved a test's energy by under 0.2 meV. Where the carrier leaves its orbital on the defect, the difference of the two curves is extended as a straight line. Levels have Kumagai and Oba's correction (Phys. Rev. B 89, 195205), and count from that method's own band edges. The ions beyond the cell are added, as a second vibration that a point charge displaces, to the relaxation energies, Huang–Rhys factors, light, barriers and cross-sections. Cross-sections follow Alkauskas, Yan and Van de Walle (Phys. Rev. B 90, 075202), on each method's anharmonic curves. All take HSE06's electron–phonon coupling with the bands within 26 meV of the edge, uncorrected for the cell's charge, and a point charge's Sommerfeld factor at HSE06's harmonic mean mass. That analysis is by our own code. There is no spin–orbit coupling, dispersion term, vibrational entropy or narrowing of the gap by vibrations.", "lab_check": {"result": "This kind missed most of the marks that were set before it was compared with measurements. Only its levels passed. The figures are HSE06's, mostly for Si, Ge and GaN, and no gate oxide or silicon nitride was checked.", "levels": "Passed in HSE06 and DD-r²SCAN, and missed in the other two. 55 of 57 were found, and missed by 0.13 eV on average (10% of the gap), and by up to 0.67. DD-r²SCAN's missed by 0.13, HISS's by 0.18 and r²SCAN's by 0.28. Differences within a host missed by 0.14 eV, which is 90% of their mean size, though those over 0.2 eV had the right sign in 93% of pairs. The only three in oxides (Ga₂O₃ and ZnO) were all about 0.4 eV too shallow (34 to 71% of their depth). HSE06's gaps of GaN and AlN are 8% too narrow, and the other hybrids' 5 to 16% too wide. Oxides' gaps may be further off.", "relaxation_energies": "Missed. 20 were too large by 0.17 eV on average (53% of the measured mean), as an offset and not a factor, and the other hybrids' were larger still. In GaN about 0.07 eV of that comes from how the measured ones are defined. Changes within a host were good to 28%, and those over 0.1 eV had the right sign in 96% of pairs. Ten phonon energies were 37% too low, largely as they leave out the ions beyond the cell.", "light": "Missed. All 16 energies were too low, by 0.45 eV on average (17%; DD-r²SCAN's missed by 12% and HISS's by 11%) and by up to 1.3 in ZnO, though changes over 0.2 eV within a host all had the right sign. Ten widths in GaN were within 11% on average, but their order was unreliable.", "cross_sections": "Missed badly. 30 of 44 got a value. The 16 that release under three times their relaxation energy were off by a median factor of 10, and by up to 10⁵. The other 14 were off by a median factor of about 6,000, and by up to 10¹⁰ or more, nearly all too low, as were all 7 at attractive centres.", "barriers": "Missed. The cross-sections' own had a value for only 11, which missed by 0.02 eV on average, or as much as their size. Of the 16 classical barriers on the curves, 8 were under 0.1 eV, and the rest were 0.12 to 2.3 eV. So a high barrier or a small cross-section here doesn't show that the real capture is slow."}, "known_error": "A random sample, of 69 levels of 25 defects, was repeated in HSE06 in a cell about twice as large, at one k-point. In gaps over 2 eV the levels moved by 0.3% of the gap on average, the relaxation energies by 1.5% of their mean and the barriers by 5% of theirs. In narrower gaps those were 1.3%, 7% and 27%, the last mostly in a few cases. Cross-sections typically moved under twofold, but at worst by over 10⁵ (in Ge). By the later, fuller set of those repeats, about one in nine distances between the minima, and one in seven Huang–Rhys factors, moved by 10% or more. Searching 26 crossings in all coordinates changed their barriers by about 20% of their mean, and lowered 5 by over 0.1 eV. In a small cell, VASP's HSE06 repeated 172 sums of the two relaxation energies to 0.3% of their mean in the wider gaps, and to 0.5% in the narrower. In one more it ended in another electronic state, and was 55% higher. A barrier that rests on an extended curve is rough. Searching 61 defects again, with three times the random moves, found a lower state at 7 of their 183 stable charges (4%).", "definitions": "Q is the mass-weighted distance along the straight line from the higher charge's minimum (x = 0) to the lower's (x = 1). A charge's relaxation energy is its energy at the other's structure above its own minimum. Its phonon energy is from the cell's curvature along Q about that minimum, and its Huang–Rhys factor counts the phonons in its relaxation. A barrier on the curves is the least classical energy at which the two states meet, with the carrier at its band's edge. Tunnelling or a crossing off the line can make a real activation energy far lower, and a repulsive centre's field adds to it. Marcus's is (released − λ)²/4λ, for the mean relaxation energy λ, where the two are within twofold. A capture is inverted if it releases more than the final charge's relaxation energy. Light's energies are vertical ones, between the level and that band's edge. They're given where they lie in the gap and both charges keep the carrier on the defect, and don't show that it glows. A width is at half height, for a Gaussian. It takes one vibration along the line for all those in the cell, and so is narrower than they would give wherever soft and stiff ones both take part. A cross-section is for direct capture by many phonons alone, into one final structure, and is the coefficient over √(3kT/m), with the density-of-states mass. It leaves out capture through excited or hydrogen-like states, other vibrations, Auger capture and light, so a real one can be far larger. The carrier is taken to be in its band, though many oxides trap holes by themselves. A host's atom between the sites, with an empty site beside it, has sometimes just swung aside by about 1 Å, with its bonds whole. A small v is a vacancy.", "notes_with_values_in_HSE06_unless_they_name_another_method": ["Some of these results are doubtful; see the notes after them."], "band_gap_eV": {"HSE06": 3.21, "DD-r²SCAN": 3.69, "HISS": 4.06, "r²SCAN": 2.36}, "level_above_valence_band_eV": {"HSE06": 0.69, "DD-r²SCAN": 1.01, "HISS": 1.23, "r²SCAN": 0.02}, "distance_between_the_minima_u½Å": {"HSE06": 1.49, "DD-r²SCAN": 1.63, "HISS": 1.74, "r²SCAN": 1.15}, "longest_move_of_an_atom_Å": {"HSE06": 0.14, "DD-r²SCAN": 0.16, "HISS": 0.14, "r²SCAN": 0.06}, "part_of_each_relaxation_energy_from_ions_beyond_the_cell_eV": 0.14, "states": [{"charge": 1, "net_spin_μB": 2, "structure_in_HSE06": "One Al lies on a 4-fold site of Ga, with 4 N at 1.88 to 1.90 Å. A 4-fold site of Ga is empty, 3.23 Å from the Al.", "relaxation_energy_eV": {"HSE06": 0.47, "DD-r²SCAN": 0.58, "HISS": 0.73, "r²SCAN": 0.29}, "phonon_energy_meV": {"HSE06": 35, "DD-r²SCAN": 37, "HISS": 40, "r²SCAN": 31}, "Huang_Rhys_factor": {"HSE06": 11.0, "DD-r²SCAN": 13.0, "HISS": 16.0, "r²SCAN": 6.3}}, {"charge": 0, "net_spin_μB": 3, "structure_in_HSE06": "One Al lies on a 4-fold site of Ga, with 4 N at 1.84 to 1.92 Å. A 4-fold site of Ga is empty, 3.16 Å from the Al.", "relaxation_energy_eV": {"r²SCAN": 0.3}, "phonon_energy_meV": {"HSE06": 31, "DD-r²SCAN": 34, "HISS": 40, "r²SCAN": 31}, "Huang_Rhys_factor": {"HSE06": 8.6, "DD-r²SCAN": 9.5, "HISS": 13.0, "r²SCAN": 6.6}}], "electron_capture": {"reaction": "Al_Ga–v_Ga(+1) + e⁻ → Al_Ga–v_Ga(0)", "centre": "attractive", "energy_released_eV": {"HSE06": 2.52, "DD-r²SCAN": 2.68, "HISS": 2.83, "r²SCAN": 2.34}, "barrier_rests_on_an_extended_curve_in": "HSE06, DD-r²SCAN and HISS", "barrier_on_the_curves_eV": {"HSE06": "1.6 to over 2.5, by whether the extension is straight or follows the carrier's eigenvalue, whose 1.6 is usually the nearer", "DD-r²SCAN": "1.6 to over 2.5, by whether the extension is straight or follows the carrier's eigenvalue, whose 1.6 is usually the nearer", "HISS": "1.4 to 2.0, by whether the extension is straight or follows the carrier's eigenvalue, whose 1.4 is usually the nearer", "r²SCAN": "over 2.5"}, "Marcus's_barrier_eV": {"HSE06": "over 2.5", "DD-r²SCAN": 2.37, "HISS": 1.78, "r²SCAN": "over 2.5"}, "emitted_light_eV": {"HSE06": 2.17, "DD-r²SCAN": 2.26, "HISS": 2.23, "r²SCAN": 2.04}, "its_width_at_0_K_eV": {"r²SCAN": 0.32}, "absorbed_light_that_frees_the_carrier_eV": {"HSE06": 2.99, "DD-r²SCAN": 3.27, "HISS": 3.55}, "no_cross_section": "No usable electron–phonon coupling was obtained."}, "hole_capture": {"reaction": "Al_Ga–v_Ga(0) + h⁺ → Al_Ga–v_Ga(+1)", "centre": "neutral", "energy_released_eV": {"HSE06": 0.69, "DD-r²SCAN": 1.01, "HISS": 1.23, "r²SCAN": 0.02}, "barrier_on_the_curves_eV": {"HSE06": 0.02, "DD-r²SCAN": 0.07, "HISS": 0.09, "r²SCAN": 0.06}, "Marcus's_barrier_eV": {"HSE06": 0.05, "DD-r²SCAN": 0.13, "HISS": 0.12, "r²SCAN": 0.06}, "emitted_light_eV": {"HSE06": 0.22, "DD-r²SCAN": 0.43, "HISS": 0.51}, "absorbed_light_that_frees_the_carrier_eV": {"HSE06": 1.05, "DD-r²SCAN": 1.43, "HISS": 1.83, "r²SCAN": 0.32}, "no_cross_section": "No usable electron–phonon coupling was obtained."}, "agreement_between_methods": {"the_level_lies": {"in the gap's lower half": "HSE06, DD-r²SCAN, HISS and r²SCAN"}, "the_electron's_capture_is": {"inverted": "HSE06, DD-r²SCAN, HISS and r²SCAN"}, "the_hole's_capture_is": {"inverted": "HSE06, DD-r²SCAN and HISS", "not inverted": "r²SCAN"}, "range_of_λ_among_the_hybrids_as_percent_of_its_mean": 47}, "atoms_in_HSE06": {"orbital_that_takes_the_carrier": "By Löwdin's projections at x = 0.5 and one k-point, which can make like atoms differ, it has 80% on N4 (mostly p), and 2% on the half of the atoms that is furthest from the defect.", "bonds_and_near_distances_that_change_most_Å_from_+1_to_0": ["N5–N4 3.579 → 3.435", "N4–N6 3.623 → 3.485", "N7–N4 3.625 → 3.489", "N4–Al1 1.897 → 1.843", "N4–Ga1 1.946 → 1.893", "N4–Ga2 1.946 → 1.893", "Ga1–N8 1.950 → 1.982", "Ga2–N9 1.950 → 1.981", "N3–Al1 1.895 → 1.925"], "shortest_distances_between_a_vacancy's_neighbours_Å": ["N–N 3.58 → 3.43 (3.18 in the perfect crystal)", "N–N 3.62 → 3.48 (3.18 in the perfect crystal)", "N–N 3.63 → 3.49 (3.18 in the perfect crystal)", "N–N 3.61 → 3.56 (3.18 in the perfect crystal)", "N–N 3.61 → 3.57 (3.18 in the perfect crystal)", "N–N 3.62 → 3.58 (3.18 in the perfect crystal)"], "columns": "atom | place at x = 0, in Å from the defect's middle | move to x = 1, in Å | moments at x = 0 and 1, in μB | Bader charges likewise", "nearest_atoms": ["Al1 | 0.00 -0.95 1.31 | 0.00 0.08 -0.04 | -0.03 0.01 | 2.48 2.48", "N1 | -1.56 -1.79 0.67 | 0.00 0.00 0.01 | 0.00 0.00 | -1.88 -1.87", "N2 | 1.56 -1.79 0.67 | 0.00 0.00 0.01 | 0.00 0.00 | -1.88 -1.87", "N3 | 0.00 -0.90 3.20 | 0.00 -0.01 -0.01 | -0.04 0.01 | -1.86 -1.86", "N4 | 0.00 0.91 0.92 | 0.00 0.00 -0.14 | -0.73 0.28 | -1.39 -1.75", "N5 | 0.00 -1.13 -2.02 | 0.00 0.03 0.01 | 0.77 0.70 | -1.21 -1.26", "N6 | 1.81 2.00 -2.02 | -0.02 -0.01 0.01 | 0.77 0.70 | -1.21 -1.25", "N7 | -1.81 2.00 -2.03 | 0.02 -0.01 0.01 | 0.77 0.71 | -1.21 -1.25", "Ga1 | -1.63 1.89 1.30 | 0.07 -0.04 -0.04 | -0.02 0.01 | 1.70 1.69", "Ga2 | 1.64 1.89 1.30 | -0.07 -0.04 -0.04 | -0.02 0.01 | 1.70 1.69", "N8 | -1.60 1.87 3.25 | 0.00 0.00 -0.01 | -0.03 0.01 | -1.67 -1.68", "N9 | 1.60 1.87 3.25 | 0.00 0.00 -0.01 | -0.03 0.01 | -1.67 -1.69"]}, "curves_in_HSE06": {"columns": "x | Q in u½Å | the cell's energy in eV above its own minimum, of Al_Ga–v_Ga(+1) | of Al_Ga–v_Ga(0). Brackets mark a point that the curve leaves out, as one charge's electrons are changing their state there or before it, and a dash one that wasn't obtained.", "points": ["-2.84 | -4.23 | 2.591 | (3.571)", "-2.07 | -3.09 | 1.395 | (2.203)", "-1.35 | -2.01 | 0.598 | (1.233)", "-0.65 | -0.97 | 0.140 | (0.584)", "0.00 | 0.00 | 0.000 | (0.214)", "0.25 | 0.37 | 0.021 | 0.123", "0.50 | 0.74 | 0.082 | 0.057", "0.75 | 1.12 | 0.183 | 0.015", "1.00 | 1.49 | 0.324 | 0.000", "1.78 | 2.65 | 0.981 | 0.166", "2.46 | 3.67 | (1.510) | 0.617", "3.16 | 4.72 | – | 1.405", "3.91 | 5.83 | – | 2.600"]}, "host_crystal": {"primitive_cell_Å": ["3.1839 0.0000 0.0000", "-1.5920 2.7574 0.0000", "0.0000 0.0000 5.1846"], "supercell_matrix": [[3, -1, 1], [-2, -3, 2], [1, -2, -2]], "nearest_image_Å": 12.6, "means_over_directions_in_r²SCAN": {"optical_permittivity": 5.43, "static_permittivity": 9.95, "mean_longitudinal_optical_phonon_meV": 91}, "masses_of_one_band_and_valley_in_HSE06": {"electron": {"density_of_states": 0.2, "harmonic_mean": 0.2}, "hole": {"density_of_states": 1.4, "harmonic_mean": 0.51}}}, "notes_on_the_results": {"notes_with_values_in_HSE06_unless_they_name_another_method": ["This Al_Ga–v_Ga(+1) lies 0.02 eV above the lowest that was found at that charge, which has a net spin of 0 μB against this one's 2. The level between the two charges' lowest states is at 0.71 eV from the valence band's edge.", "Al_Ga–v_Ga(+1) has opposed moments, and may be a broken-symmetry stand-in for its true spin state.", "In the search for starts Al_Ga–v_Ga(0) had another spin within 0.1 eV, so its spin is undecided.", "One carrier changes the net spin by only 1 μB, so no single capture joins the two charges' lowest states.", "In HSE06, DD-r²SCAN and HISS Al_Ga–v_Ga(0) changes its electronic state on the way to the conduction band, probably as its remaining hole hops to the carrier's atom. Its curve is extended from before that change."]}, "run_times": ["HSE06 relaxation and search for lower electronic states in our DFT code, 3 runs (155 atoms): 25 to 45 s each on one H100.", "HSE06 in our DFT code: both charges' relaxations, the points of both curves, and the searches for lower electronic states (155 atoms): 194 s on one H100.", "HSE06 relaxation of the perfect supercell, and band edges in the primitive cell, in our DFT code (156 atoms): 19 s on one H200.", "HSE06 electron–phonon couplings with the band edges in our DFT code (155 atoms): 87 s on one H100.", "DD-r²SCAN in our DFT code: both charges' relaxations, the points of both curves, and the searches for lower electronic states (155 atoms): 248 s on one H100.", "DD-r²SCAN relaxation of the perfect supercell, and band edges in the primitive cell, in our DFT code (156 atoms): 17 s on one H200.", "HISS in our DFT code: both charges' relaxations, the points of both curves, and the searches for lower electronic states (155 atoms): 286 s on one H100.", "HISS relaxation of the perfect supercell, and band edges in the primitive cell, in our DFT code (156 atoms): 28 s on one H200.", "r²SCAN in our DFT code: both charges' relaxations, the points of both curves, and the searches for lower electronic states (155 atoms): 1,147 s on 32 vCPUs (AMD EPYC 9755).", "r²SCAN relaxation of the perfect supercell, and band edges in the primitive cell, in our DFT code (156 atoms): 12 s on one H200."]}